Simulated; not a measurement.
{"formula": "MgZrAu6", "space_group": "C2/m", "property": "relaxed structure and formation energy", "method": {"name": "r²SCAN", "program": "our DFT code", "known_error": "On alloys and other crystals with few anions or none in our tests, it missed measured formation enthalpies by 0.05 eV per atom and volumes by 1.5% on average. Its competing phases and elements may have used any of our builds. Put on one zero, their energies agreed within 0.13 meV per atom in nine of ten, but about one magnetic run in fifty ended in another state."}, "notes": ["A learned potential took the relaxation's first steps, and DFT finished it. No distortion of lower symmetry was looked for, except any that an order of spins or orbitals brings, so the crystal may be unstable against one.", "The values with spin–orbit coupling rest on a further run, with no atom moved. All the others leave it out. In our tests on six compounds, our DFT code and VASP differed by 0.01 eV per atom on average in the coupling's effect on the formation energy.", "The hull is built from a list of measured and predicted phases of these elements, in the same method. Most of those were relaxed by a learned potential and then loosely by DFT, which in a few left the potential's cell as it was.", "In our tests the cohesive energies of 22 transition metals missed by 0.4 eV per atom on average, and a compound carries its elements' errors in proportion.", "The states at the Fermi level are averaged over about 0.1 eV.", "A label such as Au1 counts that element's sites, in the structure's order.", "The formation energy is relative to hcp Mg, ω-Zr (lower in r²SCAN than its usual form) and fcc Au.", "Our list of phases has no other structure of this formula, so none was compared."], "values": {"formation_energy_eV_per_atom": -0.452, "energy_above_hull_meV_per_atom": 32, "cohesive_energy_eV_per_atom": 3.94, "band_gap_eV": 0.0, "states_at_fermi_level_per_eV_per_atom": 0.32, "unenhanced_sommerfeld_coefficient_mJ_per_K2_per_mol_of_atoms": 0.76, "density_g_per_cm3": 15.11, "volume_Å3_per_atom": 17.82, "magnetic_order": "none", "formation_energy_with_spin_orbit_eV_per_atom": -0.469, "band_gap_with_spin_orbit_eV": 0.0, "states_at_fermi_level_with_spin_orbit_per_eV_per_atom": 0.33, "dimensions_of_bonding": 3, "is_polar": false, "nearest_neighbours_Å": {"Au–Au": 2.9, "Mg–Au": 2.91, "Zr–Au": 2.92}, "neighbours": {"Mg": "12 Au (4 at 2.91, 4 at 2.92 and 4 at 2.95 Å) [cuboctahedron]", "Zr": "12 Au (8 at 2.92 and 4 at 2.96 Å) [cuboctahedron]", "Au1": "1 Mg at 2.91 Å, 8 Au (1 at 2.91, 3 at 2.93 and 4 at 2.96 Å) and 3 Zr at 2.92 Å [cuboctahedron]", "Au2": "8 Au at 2.90 to 2.96 Å, 3 Mg (1 at 2.91 and 2 at 2.92 Å) and 1 Zr at 2.92 Å [cuboctahedron]", "Au3": "8 Au at 2.90 to 2.93 Å, 2 Mg at 2.95 Å and 2 Zr at 2.96 Å [cuboctahedron]"}, "lowest_mixture_of_other_formulas": [{"formula": "ZrAu4", "space_group": "Pnma", "share_of_atoms": 0.417, "formation_energy_eV_per_atom": -0.464, "structure_is_from": "the Materials Project"}, {"formula": "MgAu3", "space_group": "Cmcm", "share_of_atoms": 0.333, "formation_energy_eV_per_atom": -0.408, "structure_is_from": "the Materials Project"}, {"formula": "MgZrAu4", "space_group": "Cmmm", "share_of_atoms": 0.25, "formation_energy_eV_per_atom": -0.618, "structure_is_by_analogy": true}], "energy_above_that_mixture_meV_per_atom": 32}, "structure": {"cell": {"a": 9.161, "b": 4.191, "c": 8.342, "beta": 117.13}, "sites": [["Mg", "2a", 0, 0, 0], ["Zr", "2c", 0, 0, 0.5], ["Au", "4i", 0.2499, 0, 0.3745], ["Au", "4i", 0.2504, 0, 0.8762], ["Au", "4i", 0.4988, 0, 0.2485]], "relaxed_in": "r²SCAN", "before_relaxation": {"source": "a calculated one from the Alexandria database", "space_group": "C2/m", "cell": {"a": 9.218, "b": 4.25, "c": 8.403, "beta": 117.12}, "sites": [["Mg", "2a", 0, 0, 0], ["Zr", "2c", 0, 0, 0.5], ["Au", "4i", 0.2499, 0, 0.3743], ["Au", "4i", 0.2503, 0, 0.8764], ["Au", "4i", 0.4987, 0, 0.2492]]}}, "notes_on_the_results": {"notes": ["No lower state came from starting with parallel or opposed spins."]}, "run_times": {"relaxation_and_ground_state": ["The learned potential PET-MAD, first guess at the structure, which DFT may not use (8 atoms): 12 s on 4 vCPUs (AMD EPYC).", "Our DFT code, r²SCAN single point, 7 runs (8 atoms): from 12 s (240 k-points, light settings) to 24 s (240 k-points, spin-polarised, light settings) on 4 vCPUs (AMD EPYC), summing to 2.0 min.", "Our DFT code, r²SCAN single point, 5 runs: from 10 s (8 atoms, 576 k-points) to 20 s (16 atoms, 120 k-points, spin-polarised, light settings) on 16 vCPUs (AMD EPYC), summing to 81 s.", "Our DFT code, r²SCAN relaxation, 2 runs (8 atoms): 13 s (288 k-points, 5 steps) and 16 s (576 k-points, 4 steps) on 16 vCPUs (AMD EPYC).", "Our DFT code, r²SCAN single point with band energies (8 atoms, 375 k-points, bands at 432 k-points): 15 s on 16 vCPUs (AMD EPYC).", "Our DFT code, r²SCAN single point with density of states (8 atoms, 189 k-points, 1,512-point k-mesh for the density of states): 14 s on 16 vCPUs (AMD EPYC).", "Our DFT code, r²SCAN+SOC single point with density of states (8 atoms, 189 k-points, 1,512-point k-mesh for the density of states): 44 s on 16 vCPUs (AMD EPYC).", "Together these used 58 vCPU-minutes."]}}